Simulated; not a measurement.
{"formula": "TlPbGeTe3", "space_group": "P2_1/m", "property": "orbital make-up of the electronic states", "method": {"name": "r²SCAN+rVV10, with Löwdin's projections of the states", "program": "our DFT code", "known_error": "In our tests on 61 crystals, our DFT code and VASP agreed within 0.05 eV on a centre and 1 point on a share nine times in ten, but another choice of orbitals often changes a share by 10 to 60% of itself, and typically moves a centre by 0.1 eV, or by 0.3 for an early metal's d and 0.7 for a metal's p."}, "notes": ["Our DFT code projects the states on free atoms' orbitals, made orthogonal by Löwdin's method, and our own script averages over energy, so counts and shares are approximate.", "A shell's centre is the mean energy of the middle 80% of its filled states, over all its element's atoms, and its marks are the means around their 10% and 90% points. Its count includes its share of the bonds, so a formally empty shell has one too.", "Energies are from the Fermi level, and states are counted down to −17 eV. A shell may have gaps between its marks, so its centre is a mean and needn't be a level. Weight in a distant band can pull a mark far out, and the centre too.", "Densities of states are of both spins, and are converged to about 5%, except beside narrow peaks and in dips. Those at the Fermi level are averaged over about 0.1 eV, so beside a steep edge they take in its tail.", "The rest of the states lies in shells that aren't named, such as most elements' outer s, or in no orbital, as between the atoms.", "These states are calculated without spin–orbit coupling, which would split Pb 6p, Te 5p and Tl 6p."], "values": {"filled_shells": {"Tl 6s": {"electrons_per_atom": 1.9, "centre_eV": -5.35, "lower_mark_eV": -6.4, "upper_mark_eV": -1.8}, "Tl 6p": {"electrons_per_atom": 1.1, "centre_eV": null, "lower_mark_eV": null, "upper_mark_eV": -1.0}, "Pb 6s": {"electrons_per_atom": 1.9, "centre_eV": -7.78, "lower_mark_eV": -10.2, "upper_mark_eV": -2.3}, "Pb 6p": {"electrons_per_atom": 1.8, "centre_eV": null, "lower_mark_eV": null, "upper_mark_eV": -1.4}, "Ge 4s": {"electrons_per_atom": 1.7, "centre_eV": -8.38, "lower_mark_eV": -12.9, "upper_mark_eV": -2.1}, "Ge 4p": {"electrons_per_atom": 2.3, "centre_eV": null, "lower_mark_eV": null, "upper_mark_eV": -1.5}, "Te 5s": {"electrons_per_atom": 1.8, "centre_eV": -11.02, "lower_mark_eV": -12.7, "upper_mark_eV": -6.7}, "Te 5p": {"electrons_per_atom": 4.2, "centre_eV": -2.55, "lower_mark_eV": -6.1, "upper_mark_eV": -0.9}}, "states_at_the_fermi_level_per_eV_per_atom": 0.15, "mean_states_per_eV_per_atom_in_ranges_from_the_fermi_level": {"−1.5 to 0 eV": 0.49, "−0.3 to 0 eV": 0.19, "0 to 0.3 eV": 0.17, "0 to 1.5 eV": 0.19}, "shares_at_the_fermi_level_percent": {"Te 5p": 59, "Ge 4s": 14, "Ge 4p": 10, "Tl 6p": 4, "Pb 6s": 4, "Pb 6p": 3, "Te 5s": 2, "Tl 6s": 1, "the rest": 3}, "states_at_the_fermi_level_per_eV_per_atom_of_its_element": {"Tl 6s": 0.009, "Tl 6p": 0.035, "Pb 6s": 0.034, "Pb 6p": 0.026, "Ge 4s": 0.13, "Ge 4p": 0.097, "Te 5s": 0.007, "Te 5p": 0.18}}, "structure": {"cell": {"a": 8.546, "b": 4.901, "c": 9.815, "beta": 101.6}, "sites": [["Tl", "2e", 0.2295, 0.25, 0.2608], ["Pb", "2e", 0.6765, 0.25, 0.1032], ["Ge", "2e", 0.1006, 0.25, 0.6163], ["Te", "2e", 0.0566, 0.25, 0.8745], ["Te", "2e", 0.5228, 0.25, 0.7941], ["Te", "2e", 0.796, 0.25, 0.4593]], "relaxed_in": "r²SCAN+rVV10", "starting_structure": "a calculated one from the Alexandria database"}, "ground_state": {"method": "r²SCAN+rVV10", "program": "our DFT code", "energy_above_hull_meV_per_atom": 79, "magnetic_order": "none"}, "notes_on_the_results": {"notes": ["Part of Tl 6p lies far down, among the s bands, which pull its lower mark down to −11.7 eV, and can pull its centre too, which comes out at −3.88 eV, so neither is given as a value.", "Part of Pb 6p lies far down, among the s bands, which pull its lower mark down to −10.5 eV, and can pull its centre too, which comes out at −3.45 eV, so neither is given as a value.", "Part of Ge 4p lies far down, among the s bands, which pull its lower mark down to −11.7 eV, and can pull its centre too, which comes out at −4.53 eV, so neither is given as a value.", "Within 1.5 eV of the Fermi level the density of states, per eV and atom and averaged over about 0.1 eV, is highest (0.87) at the lower end of that range. Within 1.5 eV of the Fermi level it is lowest (0.13) at +0.85 eV."]}, "run_times": {"this_property": ["Our DFT code, r²SCAN+rVV10 single point with density of states (12 atoms, 140 k-points, 784-point k-mesh for the density of states): 1.7 min on 16 vCPUs (Intel Xeon)."]}}